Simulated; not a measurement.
{"material": "amorphous Ta₅₇Hf₂₉Al₁₄ oxide", "nominal_atomic_percent": {"Al": 4.35, "Hf": 9.02, "O": 68.9, "Ta": 17.73}, "how_its_cells_were_made": "The learned potential PET-MAD-S 1.6 cooled 6 melts of about 100 atoms (starting temperature 4300 to 4500 K) at 94 to 99 K/ps, with its pressure corrected to DFT's, to 45% of their starting temperature, and then to 300 K in a few ps. VASP, in r²SCAN+rVV10 without spin, then relaxed each glass's atoms and volume at 0 K. Springs kept the hot anions from pairing. So fast a quench leaves more disorder than a real glass has, and the composition may really crystallise or unmix.", "cell": "Number 4 of 6. One cell's values scatter about the glass's.", "atoms_in_the_cell": {"Al": 4, "Hf": 9, "O": 69, "Ta": 18}, "structure": {"method": "A learned potential's quench, last relaxed in r²SCAN+rVV10 by our DFT code.", "cubic_cell_side_angstrom": 10.92, "positions_angstrom": {"Al": [[7.57, 0.69, 2.15], [9.32, 5.73, 8.9], [4.67, 2.86, 6.29], [1.4, 9.56, 7.63]], "Hf": [[1.29, 10.44, 3.37], [2.06, 6.68, 8.94], [5.71, 3.59, 2.02], [2.11, 6.94, 5.24], [8.8, 3.57, 0.16], [5.02, 10.49, 7.33], [8.7, 9.36, 4.14], [1.54, 9.82, 0.07], [6.73, 8.69, 1.53]], "O": [[5.63, 1.77, 5.27], [6.73, 6.68, 1.29], [2.96, 10.21, 6.97], [7.14, 10.69, 3.68], [7.57, 2.84, 9.69], [0.86, 6.82, 3.54], [1.36, 2.67, 7.57], [3.35, 10.82, 3.25], [9.25, 1.34, 3.57], [2.24, 4.02, 1.8], [3.55, 7.12, 10.37], [7.63, 4.3, 1.65], [2.14, 4.88, 9.75], [0.92, 8.25, 6.51], [10.5, 3.45, 1.45], [1.66, 8.77, 9.21], [6.25, 8.29, 10.42], [0.41, 0.08, 1.58], [10.49, 3.54, 9.8], [10.72, 3.4, 5.09], [9.35, 6.87, 2.16], [9.28, 4.51, 3.53], [2.36, 5.07, 4.49], [2.98, 2.59, 5.42], [4.8, 4.57, 5.72], [0.14, 0.28, 10.11], [6.91, 2.13, 3.01], [4.2, 7.23, 4.71], [7.76, 5.71, 4.9], [1.19, 2.11, 3.27], [4.84, 4.89, 0.74], [3.24, 10.8, 0.17], [2.67, 6.45, 7.14], [10.9, 6.48, 8.54], [1.04, 0.34, 7.93], [4.78, 8.64, 8.12], [5.9, 3.38, 7.55], [8.62, 10.79, 5.71], [8.73, 5.38, 10.44], [8.7, 1.36, 0.9], [10.56, 9.23, 3.51], [5.23, 9.87, 5.39], [10.11, 9.52, 7.69], [8.5, 7.21, 8.23], [1.2, 0.4, 5.19], [6.26, 6.94, 6.65], [6.25, 10.77, 1.14], [8.89, 8.11, 5.65], [10.49, 8.82, 0.41], [5.95, 5.32, 3.31], [10.49, 6.03, 5.95], [2.35, 8.84, 4.39], [0.7, 6.06, 0.71], [8.81, 4.52, 7.57], [5.47, 0.31, 9.22], [7.1, 9.54, 7.71], [7.37, 7.88, 3.4], [8.47, 9.86, 1.84], [5.17, 2.32, 0.54], [4.31, 3.09, 3.27], [4.95, 8.68, 2.37], [9.46, 1.58, 8.13], [4.05, 1.46, 7.29], [5.93, 6.03, 9.15], [7.11, 1.06, 7.2], [8.14, 2.94, 5.72], [8.58, 10.43, 9.75], [1.76, 8.76, 1.75], [1.68, 2.36, 10.41]], "Ta": [[10.03, 7.67, 7.01], [4.95, 0.59, 0.0], [2.59, 3.46, 3.68], [5.64, 6.02, 5.12], [9.66, 10.59, 0.41], [10.33, 2.79, 3.28], [5.23, 6.46, 10.8], [7.35, 1.32, 4.91], [0.43, 1.94, 9.02], [1.23, 4.11, 0.25], [4.16, 9.31, 3.96], [7.6, 2.88, 7.84], [2.22, 1.17, 6.57], [9.31, 4.62, 5.55], [7.87, 5.92, 2.82], [6.42, 7.78, 8.34], [8.63, 10.73, 7.83], [0.28, 7.42, 1.92]]}}, "density": {"method": "The volume that VASP's r²SCAN+rVV10 gave after the learned potential's quench.", "known_error": "It was 4% from the measured density (root mean square) in 45 oxide glasses and dense films.", "g_per_cm3": 7.75}, "thermal_conductivity": {"method": "Calculated by the harmonic theory of Allen and Feldman, in r²SCAN+rVV10 without spin, by our plane-wave PAW DFT code. That relaxed the cell's atoms again at its volume, to 0.003 eV/Å, and found its force constants by perturbation theory, at 500 eV and Γ. They were interpolated to 4×4×4 wavevectors, with the long-ranged forces of the Born charges. A mode's diffusivity sums its couplings to the others by the heat flux, and we gave that sum's delta function a Gaussian's standard deviation of 1.2 meV, which is four spacings of the lower half of the modes. The modes have Bose–Einstein statistics, and the structure is frozen at every temperature. Anharmonicity, the long free paths of sound waves, any electrons' heat and a film's interfaces are left out.", "known_error": "It usually reads low, and it failed its check on films. For about 55 bulk oxide glasses at room temperature, it gave a median 0.8 of the measured value, and 0.65 to 1.1 for eight in ten. About a quarter of those were measured as diffusivities, which we multiplied by our own heat capacities. For 19 oxide and nitride films the median was 0.8 too, but that range was 0.5 to 1.6, and it predicted the changes between one laboratory's films no better than assuming none. In–Zn and In–Ga–Zn oxides read 0.45 to 0.75, and no oxide of Hf or Zr could be checked. Other temperatures are nearly unchecked, and the cold values can be much lower still, as Si₃N₄'s was at 100 K.", "at_300_k_w_per_m_k": 0.732, "along_x_y_and_z_at_300_k_w_per_m_k": [0.685, 0.745, 0.766], "by_temperature_w_per_m_k": {"100 K": 0.375, "150 K": 0.507, "200 K": 0.605, "250 K": 0.678, "300 K": 0.732, "400 K": 0.804, "500 K": 0.846, "600 K": 0.872}}, "dielectric_response": {"method": "Perturbation theory in r²SCAN+rVV10 by our DFT code, on a shifted 2×2×2 mesh, with the ions' part from the harmonic modes at Γ. One soft mode can dominate that part in a cell.", "known_error": "These weren't themselves checked against measurements. In 356 oxide cells both constants were a median 2% above those of a method in VASP, whose static constant erred by about 25% against measured oxides. That one was 1.6 to 1.8 times too high for five of nine films with much La or Zr, and only 0.4 to 0.6 of the four highest measured constants, those of Nb₂O₅, SrTa₂O₆, LaLuO₃ and a bismuth borate.", "electronic_dielectric_constant": 4.16, "static_dielectric_constant": 17.4, "mean_born_charges_e": {"Al": 3.19, "Hf": 5.34, "O": -2.4, "Ta": 5.81}}, "run_times": ["r²SCAN+rVV10 relaxation, perturbation theory with a field and Allen–Feldman sums in our DFT code (100 atoms): 708 s on 16 vCPUs (AMD EPYC)."]}